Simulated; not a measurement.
{"formula": "MgSeO3", "space_group": "Pnma", "property": "a calculation that gave no result", "of": {"calculation": "a search for hops corrected by DFT", "settings": {"ion": "Mg", "by": "interstitial", "directions": 3}}, "method": {"name": "a search for hops corrected by DFT, for the crystal as relaxed in r²SCAN", "program": "UPET 0.3.1, and the DFT code"}, "notes": ["The remaining notes are on the crystal's structure and ground state.", "A real form can lie above another if it is made at high pressure or temperature. DFT can also misrank two forms, as r²SCAN puts rutile above anatase, and hcp Co above bcc.", "The gap in r²SCAN is typically 20 to 30% too narrow, by our tests."], "caution": "The crystal's structure or ground state is in some doubt; see the notes after the results.", "structure": {"cell": {"a": 5.933, "b": 7.663, "c": 5.004}, "sites": [["Mg", "4a", 0, 0, 0], ["Se", "4c", 0.0224, 0.25, 0.4819], ["O", "4c", 0.0691, 0.25, 0.8208], ["O", "8d", 0.1825, 0.0787, 0.3619]], "relaxed_in": "r²SCAN", "starting_structure": "a calculated one from the Materials Project"}, "ground_state": {"method": "r²SCAN", "program": "dft", "energy_above_hull_meV_per_atom": 37, "magnetic_order": "none"}, "notes_on_the_results": {"notes": ["No barrier is given for interstitial Mg in all three directions, since DFT didn't settle the saddle in 10 steps from the learned potential's structure. The search ran in the learned potential PET-MAD, in a supercell of 80 atoms that repeats every 10.0 Å, with the crystal's lattice held. The interstitial is made by adding Mg²⁺, against a uniform background charge. As the potential relaxes it in this supercell, without DFT, the interstitial can rest in several forms. Form A is a pair of Mg atoms 2.98 Å apart that share one Mg site. Form B, which is 0.15 eV higher, is a pair of Mg atoms 2.58 Å apart that share one Mg site. Form C, which is 0.26 eV higher, is at (0.20, 0.17, 0.08), with 3 O at 1.85 to 1.96 Å, 1 more O at 2.23 Å and 2 Se at 2.36 to 2.61 Å. Form D, which is 0.38 eV higher, is a pair of Mg atoms 2.78 Å apart that share one Mg site. Energies are counted from the interstitial's lowest form, and the potential's values, in the same supercell, are in brackets. Those values, all of the potential's other figures below and the lengths of the hops come from structures that the potential relaxed and DFT didn't. The interstitial's hops calculated in r²SCAN are one from form C to form D, of 1.36 Å, with its saddle at 0.50 eV (0.43); one from form C to form C, of 1.28 Å along b, at 0.51 eV (0.54); one from form A to form B, in which 3 atoms move together, by 2.02, 1.49 and 1.29 Å, at 0.51 eV (0.54); one from form A to form D, in which the interstitial only turns in place, 2 atoms moving by 1.63 and 1.59 Å, at 0.56 eV (0.50); one from form A to form C, in which 2 atoms move together, by 2.03 and 1.49 Å, at 0.56 eV (0.52); one from form B to form D, in which 3 atoms move, but not in step, by 2.24, 1.36 and 1.29 Å, at 0.60 eV (0.58); one from form A to form C, in which 2 atoms move together, by 2.32 and 1.49 Å, at 0.61 eV (0.58); one from form A to form D, in which 3 atoms move together, by 1.97, 1.49 and 1.36 Å, at 0.62 eV (0.55); one from form A to form C, in which 3 atoms move together, by 2.68, 1.78 and 1.49 Å, at 0.62 eV (0.54); one from form B to form C, in which 2 atoms move together, by 2.58 and 1.30 Å, at 0.75 eV (0.58). DFT's steps broke off before they had settled the saddle at 0.75 eV, so that energy is only the last step's, and is no result. The potential's own energies, on structures that it relaxed and DFT didn't, give 0.54 eV in this supercell. Taken as they stand, DFT's give a path in all three directions at 0.60 eV. That figure comes from a run that broke down, so it is no result. In the supercell the potential has 0.54 eV for the saddle that limits its own easiest path, and on the same structures, with no atom moved, a second potential, PET-OMat, has 0.53 eV.", "The remaining notes are on the crystal's structure and ground state.", "The crystal lies 37 meV per atom above another structure of this formula, one built by analogy with a form of NiSeO₃, in space group C2/c."]}, "run_times": {"this_calculation": ["The learned potential PET-MAD, relaxations and nudged elastic bands for an interstitial's hops, then single points of the smaller cell in PET-OMat (81 atoms, at least 26 paths, minima and saddles relaxed again with 321 atoms): 4.5 h on 16 vCPUs (AMD EPYC).", "The learned potential PET-MAD, finite-difference Hessian to precondition DFT's steps, 11 runs (81 atoms): 73 s to 1.9 min each on 4 vCPUs (AMD EPYC), summing to 15 min.", "r²SCAN single point, 40 runs (81 atoms, 1 k-point, charged cell): 11 to 29 s each on 4 vCPUs, summing to 13 min.", "Together these used 74 vCPU-hours."]}}